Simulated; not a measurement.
{"formula": "MoCoB", "space_group": "Pnma", "property": "optical response and colour of a metal", "method": {"name": "r²SCAN", "program": "dft", "known_error": "In our tests on 21 metals, its reflectance near 633 nm missed the measured one by 4 percentage points in the median, but by 19 to 28 in copper, TiN and AuAl₂, and in an earlier test by 38 in VN."}, "notes": ["The spectrum is that of independent particles, without local fields or spin–orbit coupling. The free electrons' damping isn't calculated, but taken as 0.1 eV. The transitions between bands are smeared by 0.1 eV, and their lifetimes, which would smooth peaks and dips, are left out.", "A reflectance is a flat surface's at normal incidence, and the colour is that of its mirror reflection in daylight. They and ε are means over polarisations. The film is free-standing and has that mean ε, and the sunlight is AM1.5G. The sphere is far smaller than the wavelength, and a value for a range is a mean over photon energy.", "The lowest plasmon is taken as the first energy at which ε₁ rises through zero with an ε₂ under 2, or under 5 if that zero is sharp. The strongest peak of energy loss can lie far higher. Over 8 eV ε₁ often grazes zero, so the plasmon can be many eV wide, and another zero could have counted. Its energy hasn't been tested against measurement.", "The remaining notes are on the crystal's structure and ground state.", "r²SCAN puts the magnetic metals Cr, Fe and Co too low in energy beside many of their compounds, so one that has been made can seem unstable, most of all where that element is among its competing phases."], "structure": {"cell": {"a": 5.708, "b": 3.223, "c": 6.565}, "sites": [["Mo", "4c", 0.027, 0.25, 0.174], ["Co", "4c", 0.143, 0.25, 0.5577], ["B", "4c", 0.2732, 0.25, 0.8755]], "relaxed_in": "r²SCAN", "starting_structure": "a measured one from the Crystallography Open Database"}, "values": {"unscreened_plasma_energy_of_free_electrons_eV": 2.02, "least_unscreened_plasma_energy_over_polarisations_eV": 1.84, "polarisation_of_plasmon_and_onset": "along b", "lowest_plasmon_eV": 23.94, "interband_onset_eV": null, "reflectance_percent": {"450 nm": 55, "550 nm": 59, "633 nm": 62, "650 nm": 63}, "permittivity_at_633_nm": {"ε1": 0.27, "ε2": 36}, "interband_ε2": {"0.5 eV": 83, "0.75 eV": 54, "1 eV": 55, "1.25 eV": 46, "1.5 eV": 46, "2 eV": 35, "3 eV": 23, "5 eV": 14}, "colour_CIELAB": {"L*": 82, "a*": 1, "b*": 4, "C*": 4}, "sunlight_absorbed_by_an_opaque_piece_percent": 38, "daylight_through_a_10_nm_film_percent": 14, "width_of_hyperbolic_range_eV": 0.0, "absorption_of_a_small_sphere_in_water_um2_per_um3": {"400 to 700 nm": 9.9, "700 to 1350 nm": 2.7}, "mean_interband_ε2_from_800_to_2500_nm": 53}, "ground_state": {"method": "r²SCAN", "program": "dft", "energy_above_hull_meV_per_atom": 5, "magnetic_order": "none"}, "notes_on_the_results": {"notes": ["The DFT code found the electrons' ground state again for the spectrum, with its own PAW datasets, at the structure that an earlier build had relaxed. The spectrum's ε₁ includes, at each photon energy, the part from the empty bands above those that are summed, and from the atoms' cores where their datasets allow that.", "The free electrons' plasma energy is 2.02 eV (1.8 along a, 2.3 along b and 1.9 along c). The plasmon is given for light polarised along b, where the crystal conducts best. That polarisation's ε₁ first rises through zero at 0.14 eV, but with an ε₂ of 214 that is too damped to count as a plasmon. The lowest zero that is sharp, or has little loss, is the plasmon at 23.94 eV.", "For light polarised along b, the ε₂ of the transitions between bands is already over 1 at 0.3 eV, the lowest energy that is looked at, so no onset is given. A clear window, in which it stays under 1 just above the plasmon, is looked for only where the plasmon lies under 5 eV.", "At 633 nm, by axis, ε is 2.6 + 34i along a, −2.1 + 29i along b and 0.25 + 44i along c. Depending on the polarisation, it reflects 61% along a, 61% along b and 65% along c, a contrast of 5 points by the unrounded values.", "The absorption of a small sphere of it in water has no strong, clear peak between 0.5 and 5 eV, but rises to 39 μm² per μm³ by 5 eV. The sphere's plasmon needs ε₁ near −3.5 and a small ε₂.", "From 2.27 eV to 3.26 eV, ε₁ is negative for one polarisation and positive for another, and that is the widest of several such stretches. But to count as hyperbolic it has to be larger in size than ε₂ in both, and no such range is 0.05 eV wide. Within that stretch it comes nearest at 3.10 eV, where ε is 2.7 + 21i along a, 1.2 + 21i along b and −3.9 + 28i along c."]}, "run_times": {"this_property": ["r²SCAN single point with independent-particle optics (12 atoms, 500 k-points, 84 empty bands, k·p interpolation between the k-points): 26 s on 16 vCPUs (Intel Xeon)."]}}